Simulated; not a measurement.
{"formula": "CdFeSnO4", "space_group": "Imma", "property": "altermagnetism and spin splitting", "method": {"name": "r²SCAN+U (U = 2.5 eV on Fe)", "program": "dft", "known_error": "Its classing of a given order agreed with a second analysis for all 137 antiferromagnets in our tests, so it is as sure as the calculated order and structure."}, "notes": ["These values belong to the calculated collinear order, which may well not be the real one, and another order would have others.", "The values leave out spin–orbit coupling.", "The remaining notes are on the crystal's structure and ground state.", "r²SCAN+U can choose the wrong magnetic order, or give one to a crystal that really has none."], "caution": "The crystal's structure or ground state is in some doubt; see the notes after the results.", "values": {"is_altermagnet": false, "largest_spin_moment_within_a_sphere_μB": 3.47, "best_other_order_less_best_altermagnet_meV_per_magnetic_atom": -6.8}, "structure": {"cell": {"a": 6.302, "b": 6.362, "c": 9.108}, "sites": [["Cd", "4e", 0, 0.25, 0.6403], ["Fe", "4c", 0.25, 0.25, 0.25], ["Sn", "4a", 0, 0, 0], ["O", "8h", 0, 0.0302, 0.2235], ["O", "8i", 0.2186, 0.25, 0.0034]], "relaxed_in": "r²SCAN+U (U = 2.5 eV on Fe)", "starting_structure": "a calculated one from the Alexandria database"}, "ground_state": {"method": "r²SCAN+U", "program": "dft", "energy_above_hull_meV_per_atom": 1, "magnetic_order": "antiferromagnetic", "kind_of_order_is_decided_in_this_method": false}, "notes_on_the_results": {"notes": ["In the calculated order, spins are parallel out to 3.15 Å, and opposed in all of the Fe–Fe pairs at 5.56 Å and in none at 6.30 Å. The real crystal's pattern can be another.", "It isn't an altermagnet, since a translation takes one spin's atoms to the other's, which makes the two spins' bands the same at every k-point. Of the orders that were searched, the best altermagnet lies 6.8 meV per Fe higher. That compares the best order of each sort on the structure and k-points of the search's rougher runs, and so leaves out what each gains by relaxing.", "The remaining notes are on the crystal's structure and ground state.", "The magnetic order is undecided, since the lowest states are too close to rank with confidence.", "The crystal comes out as a metal with its U, which suits insulators: a U favours moments, and an order of charges or orbitals that would open a gap can be missed."]}}